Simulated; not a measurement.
{"formula": "Ce3Pd4Si4", "space_group": "Immm", "property": "orbital make-up of the electronic states", "method": {"name": "r²SCAN, with Löwdin's projections of the states", "program": "our DFT code", "known_error": "In our tests on 61 crystals, our DFT code and VASP agreed within 0.05 eV on a centre and 1 point on a share nine times in ten, but another choice of orbitals often changes a share by 10 to 60% of itself, and typically moves a centre by 0.1 eV, or by 0.3 for an early metal's d and 0.7 for a metal's p."}, "notes": ["Our DFT code projects the states on free atoms' orbitals, made orthogonal by Löwdin's method, and our own script averages over energy, so counts and shares are approximate.", "A shell's centre is the mean energy of the middle 80% of its filled states, over all its element's atoms, and its marks are the means around their 10% and 90% points. Its count includes its share of the bonds, so a formally empty shell has one too.", "Energies are from the Fermi level, and states are counted down to −12 eV, or −17 for Ce 5d and Si 3p. A shell may have gaps between its marks, so its centre is a mean and needn't be a level. Weight in a distant band can pull a mark far out, and the centre too.", "Densities of states are of both spins, and are converged to about 5%, except beside narrow peaks and in dips. Those at the Fermi level are averaged over about 0.1 eV, so beside a steep edge they take in its tail.", "The rest of the states lies in shells that aren't named, such as most elements' outer s, or in no orbital, as between the atoms. Most metals' empty p shells aren't projected on, so their neighbours' counts and shares take in part of that weight.", "The d shell of Ce is wide enough to take in part of the neighbours' states, so its weight in the filled states and at the Fermi level can be too high.", "These states are calculated without spin–orbit coupling, which would split Ce 4f.", "The remaining notes are on the crystal's structure and ground state.", "r²SCAN leaves the 4f electron of trivalent Ce at the Fermi level, which can make an insulator a metal. A partly filled 4f shell has several states in r²SCAN, and a calculation can end in one that is up to 0.1 eV per atom above the lowest.", "r²SCAN can give a metal moments that are too large, or that the real one lacks, and can choose the wrong order."], "values": {"filled_shells": {"Ce 5d": {"electrons_per_atom": 2.1, "centre_eV": -2.45, "lower_mark_eV": -7.0, "upper_mark_eV": -0.3}, "Ce 4f": {"electrons_per_atom": 1.1, "centre_eV": -0.34, "lower_mark_eV": -1.9, "upper_mark_eV": -0.1}, "Pd 4d": {"electrons_per_atom": 9.2, "centre_eV": -3.79, "lower_mark_eV": -5.2, "upper_mark_eV": -2.2}, "Si 3p": {"electrons_per_atom": 2.9, "centre_eV": -2.87, "lower_mark_eV": -5.4, "upper_mark_eV": -0.5}}, "states_at_the_fermi_level_per_eV_per_atom": 0.9, "mean_states_per_eV_per_atom_in_ranges_from_the_fermi_level": {"−1.5 to 0 eV": 0.75, "−0.3 to 0 eV": 1.19, "0 to 0.3 eV": 0.76, "0 to 1.5 eV": 1.75}, "shares_at_the_fermi_level_percent": {"Ce 4f": 38, "Ce 5d": 24, "Si 3p": 20, "Pd 4d": 11, "the rest": 7}, "states_at_the_fermi_level_per_eV_per_atom_of_its_element": {"Ce 5d": 0.8, "Ce 4f": 1.26, "Pd 4d": 0.27, "Si 3p": 0.5}}, "structure": {"cell": {"a": 4.174, "b": 4.253, "c": 24.52}, "sites": [["Ce", "2a", 0, 0, 0], ["Ce", "4j", 0.5, 0, 0.3535], ["Pd", "4i", 0, 0, 0.2488], ["Pd", "4j", 0.5, 0, 0.0981], ["Si", "4i", 0, 0, 0.4513], ["Si", "4j", 0.5, 0, 0.1974]], "relaxed_in": "r²SCAN", "starting_structure": "a calculated one from the Materials Project"}, "ground_state": {"method": "r²SCAN", "program": "our DFT code", "energy_above_hull_meV_per_atom": 0, "magnetic_order": "antiferromagnetic"}, "notes_on_the_results": {"notes": ["Within 1.5 eV of the Fermi level the density of states, per eV and atom and averaged over about 0.1 eV, is highest (5.74) at the upper end of that range. Within 1.5 eV of the Fermi level it is lowest (0.47) at the lower end of that range."]}, "run_times": {"this_property": ["Our DFT code, r²SCAN single point with density of states, with its SCF unconverged (22 atoms, 108 k-points, 792-point k-mesh for the density of states, spin-polarised): 8.0 min on 16 vCPUs (AMD EPYC).", "Our DFT code, r²SCAN single point with density of states (22 atoms, 108 k-points, 792-point k-mesh for the density of states, spin-polarised): 16 min on 32 vCPUs (AMD EPYC).", "Together these used 11 vCPU-hours."]}}